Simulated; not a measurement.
{"material": "amorphous Si₅₅La₃₆Mg₉ oxide", "nominal_atomic_percent": {"La": 13.19, "Mg": 3.3, "O": 63.37, "Si": 20.15}, "how_its_cells_were_made": "The learned potential PET-MAD-S 1.6 cooled 6 melts of about 99 atoms (starting temperature 3800 to 4300 K) at 84 to 94 K/ps, with its pressure corrected to DFT's, to 45% of their starting temperature, and then to 300 K in a few ps. VASP, in r²SCAN+rVV10 without spin, then relaxed each glass's atoms and volume at 0 K. Springs kept the hot anions from pairing. So fast a quench leaves more disorder than a real glass has, and the composition may really crystallise or unmix.", "cell": "Number 5 of 6. One cell's values scatter about the glass's.", "atoms_in_the_cell": {"La": 14, "Mg": 3, "O": 64, "Si": 20}, "structure": {"method": "A learned potential's quench, last relaxed in r²SCAN+rVV10 by our DFT code.", "cubic_cell_side_angstrom": 11.298, "positions_angstrom": {"La": [[3.42, 7.41, 6.14], [11.09, 2.2, 1.66], [9.89, 3.61, 4.96], [5.95, 2.63, 5.78], [2.52, 2.07, 4.27], [6.3, 5.3, 0.29], [1.87, 5.14, 2.03], [11.2, 6.2, 7.9], [8.55, 0.13, 3.32], [5.07, 10.65, 8.08], [10.97, 9.38, 5.46], [7.64, 8.75, 0.63], [9.27, 2.9, 8.97], [3.78, 1.97, 0.23]], "Mg": [[9.0, 6.52, 2.94], [5.99, 2.9, 9.3], [10.33, 10.69, 10.78]], "O": [[4.82, 0.85, 4.11], [10.65, 6.24, 4.02], [9.7, 1.25, 10.8], [3.31, 9.75, 6.58], [4.02, 11.13, 10.43], [7.58, 4.43, 5.57], [4.99, 8.81, 0.04], [4.88, 11.0, 1.62], [1.53, 0.1, 5.36], [4.73, 3.97, 4.35], [4.18, 6.55, 10.31], [9.32, 4.84, 7.47], [7.75, 8.25, 5.14], [0.93, 7.41, 5.93], [3.35, 2.73, 6.38], [4.52, 5.48, 1.97], [7.83, 11.14, 0.88], [2.0, 0.65, 2.3], [2.68, 9.74, 1.0], [11.19, 9.03, 0.31], [8.37, 2.26, 1.48], [2.09, 5.08, 10.5], [3.44, 9.96, 3.49], [1.7, 7.63, 10.12], [7.28, 1.92, 10.32], [3.57, 3.11, 2.24], [9.61, 8.9, 2.63], [10.68, 6.58, 10.47], [7.29, 6.55, 7.18], [8.83, 6.53, 0.98], [5.2, 7.66, 4.8], [7.55, 9.1, 7.65], [4.71, 8.37, 8.57], [7.46, 2.17, 3.93], [5.04, 3.65, 10.75], [10.11, 1.63, 3.69], [0.14, 3.88, 9.12], [2.53, 6.21, 8.11], [0.4, 4.89, 5.98], [10.8, 4.55, 0.89], [9.67, 7.79, 6.86], [1.51, 2.69, 11.27], [8.61, 4.44, 2.97], [9.12, 10.85, 5.6], [8.86, 11.27, 8.26], [8.68, 4.65, 10.52], [4.83, 1.8, 8.26], [0.93, 7.05, 1.37], [0.89, 3.43, 3.31], [6.65, 7.29, 10.3], [0.75, 9.95, 7.36], [6.2, 3.57, 2.11], [2.64, 2.95, 9.02], [9.04, 2.02, 6.7], [10.54, 11.05, 1.5], [2.14, 6.04, 4.2], [6.73, 10.29, 9.71], [9.13, 9.37, 10.0], [7.1, 7.5, 2.75], [6.18, 9.83, 3.6], [6.83, 0.5, 6.64], [0.88, 9.53, 2.92], [6.92, 3.96, 8.03], [2.6, 0.59, 7.82]], "Si": [[2.02, 10.74, 6.76], [9.74, 5.49, 0.11], [4.13, 10.15, 0.38], [8.09, 9.97, 8.93], [4.76, 4.11, 2.77], [2.23, 10.36, 2.46], [6.48, 8.21, 4.06], [8.45, 0.5, 6.73], [7.68, 3.17, 2.69], [8.07, 7.89, 6.7], [1.48, 3.64, 9.95], [5.17, 7.83, 9.98], [8.18, 1.25, 0.16], [3.29, 2.08, 7.83], [0.51, 7.53, 11.24], [4.85, 10.78, 3.3], [2.69, 6.38, 9.69], [0.69, 6.1, 4.91], [10.89, 9.53, 1.89], [7.75, 4.99, 7.07]]}}, "density": {"method": "The volume that VASP's r²SCAN+rVV10 gave after the learned potential's quench.", "known_error": "It was 4% from the measured density (root mean square) in 45 oxide glasses and dense films.", "g_per_cm3": 4.15}, "thermal_conductivity": {"method": "Calculated by the harmonic theory of Allen and Feldman, in r²SCAN+rVV10 without spin, by our plane-wave PAW DFT code. That relaxed the cell's atoms again at its volume, to 0.003 eV/Å, and found its force constants by perturbation theory, at 500 eV and Γ. They were interpolated to 4×4×4 wavevectors, with the long-ranged forces of the Born charges. A mode's diffusivity sums its couplings to the others by the heat flux, and we gave that sum's delta function a Gaussian's standard deviation of 1.2 meV, which is four spacings of the lower half of the modes. The modes have Bose–Einstein statistics, and the structure is frozen at every temperature. Anharmonicity, the long free paths of sound waves, any electrons' heat and a film's interfaces are left out.", "known_error": "It usually reads low, and it failed its check on films. For about 55 bulk oxide glasses at room temperature, it gave a median 0.8 of the measured value, and 0.65 to 1.1 for eight in ten. About a quarter of those were measured as diffusivities, which we multiplied by our own heat capacities. For 19 oxide and nitride films the median was 0.8 too, but that range was 0.5 to 1.6, and it predicted the changes between one laboratory's films no better than assuming none. In–Zn and In–Ga–Zn oxides read 0.45 to 0.75, and no oxide of Hf or Zr could be checked. Other temperatures are nearly unchecked, and the cold values can be much lower still, as Si₃N₄'s was at 100 K.", "at_300_k_w_per_m_k": 0.616, "along_x_y_and_z_at_300_k_w_per_m_k": [0.593, 0.623, 0.632], "by_temperature_w_per_m_k": {"100 K": 0.338, "150 K": 0.447, "200 K": 0.523, "250 K": 0.576, "300 K": 0.616, "400 K": 0.669, "500 K": 0.702, "600 K": 0.723}}, "dielectric_response": {"method": "Perturbation theory in r²SCAN+rVV10 by our DFT code, on a shifted 2×2×2 mesh, with the ions' part from the harmonic modes at Γ. One soft mode can dominate that part in a cell.", "known_error": "These weren't themselves checked against measurements. In 356 oxide cells both constants were a median 2% above those of a method in VASP, whose static constant erred by about 25% against measured oxides. That one was 1.6 to 1.8 times too high for five of nine films with much La or Zr, and only 0.4 to 0.6 of the four highest measured constants, those of Nb₂O₅, SrTa₂O₆, LaLuO₃ and a bismuth borate.", "electronic_dielectric_constant": 3.03, "static_dielectric_constant": 13.5, "mean_born_charges_e": {"La": 3.96, "Mg": 2.08, "O": -1.95, "Si": 3.16}}, "run_times": ["r²SCAN+rVV10 relaxation, perturbation theory with a field and Allen–Feldman sums in our DFT code (101 atoms): 525 s on 16 vCPUs (AMD EPYC)."]}